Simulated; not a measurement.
{"formula": "BaAsN", "space_group": "P-6m2", "property": "relaxed structure and formation energy", "method": {"name": "r²SCAN+rVV10", "program": "dft"}, "notes": ["A learned potential took the relaxation's first steps, and DFT finished it. No distortion of lower symmetry was looked for, except any that an order of spins or orbitals brings, so the crystal may be unstable against one.", "The hull is built from a list of measured and predicted phases of these elements, in the same method. Most of those were relaxed by a learned potential and then loosely by DFT, which in a few left the potential's cell as it was.", "A label such as Ba1 counts that element's sites, in the structure's order.", "The formation energy is relative to bcc Ba, grey As and N₂ molecules.", "Our list of phases has no other structure of this formula, so none was compared."], "caution": "Some of these results are doubtful; see the notes after them.", "structure": {"cell": {"a": 5.246, "c": 6.539}, "sites": [["Ba", "1a", 0, 0, 0], ["Ba", "1d", "1/3", "2/3", 0.5], ["As", "2i", "2/3", "1/3", 0.1908], ["N", "2g", 0, 0, 0.4128]], "relaxed_in": "r²SCAN+rVV10", "before_relaxation": {"source": "a calculated one from the Alexandria database", "space_group": "P-6m2", "cell": {"a": 5.326, "c": 6.619}, "sites": [["Ba", "1a", 0, 0, 0], ["Ba", "1d", "1/3", "2/3", 0.5], ["As", "2i", "2/3", "1/3", 0.1897], ["N", "2g", 0, 0, 0.4123]]}}, "values": {"formation_energy_eV_per_atom": -0.878, "energy_above_hull_meV_per_atom": 27, "cohesive_energy_eV_per_atom": 4.24, "band_gap_eV": 0.1, "gap_is_direct": false, "least_direct_gap_eV": 0.5, "density_g_per_cm3": 4.82, "volume_Å3_per_atom": 25.97, "magnetic_order": "none", "dimensions_of_bonding": 3, "is_polar": false, "nearest_neighbours_Å": {"N–N": 1.14, "As–As": 2.49, "Ba–N": 2.7}, "neighbours": {"Ba1": "2 N at 2.70 Å (180° apart) and 6 As at 3.28 Å", "Ba2": "6 N at 3.08 Å and 6 As at 3.64 Å", "As": "1 As at 2.49 Å and 6 Ba (3 at 3.28 and 3 at 3.64 Å)", "N": "1 N at 1.14 Å and 4 Ba (1 at 2.70 and 3 at 3.08 Å)"}, "lowest_mixture_of_other_formulas": [{"formula": "Ba3As4", "space_group": "Fdd2", "share_of_atoms": 0.583, "formation_energy_eV_per_atom": -1.213, "structure_is_by_analogy": true}, {"formula": "BaN2", "space_group": "C2/c", "share_of_atoms": 0.25, "formation_energy_eV_per_atom": -0.758, "structure_is_from": "the Materials Project"}, {"formula": "N2", "space_group": "P4_2/mnm", "share_of_atoms": 0.167, "formation_energy_eV_per_atom": -0.047, "structure_is_from": "the Materials Project"}], "energy_above_that_mixture_meV_per_atom": 27}, "notes_on_the_results": {"notes": ["With a gap as narrow as this crystal's, r²SCAN+rVV10 can put the wrong valley lowest, as it does in Ge.", "Through its 6 As and 2 N, Ba1 shares faces with 6 Ba, edges with 6 Ba, and corners with 6 Ba. Through its 6 As and 6 N, Ba2 shares faces with 12 Ba, and corners with 6 Ba.", "No moments survive from a start with parallel spins.", "The band gap is indirect, from H to K. The least direct gap lies at K.", "In r²SCAN+rVV10, a gap as narrow as this crystal's is often half the real one, or less."], "on_the_method": {"known_error": "On compounds with a large volume per atom in our tests, it missed measured formation enthalpies by 0.06 eV per atom and volumes by 1.7% on average. Its competing phases and elements may have used any of our builds. Put on one zero, their energies agreed within 0.13 meV per atom in nine of ten, but about one magnetic run in fifty ended in another state."}}, "run_times": {"relaxation_and_ground_state": ["The learned potential PET-MAD, first guess at the structure, which DFT may not use (6 atoms): 14 s on 4 vCPUs (Intel Xeon).", "r²SCAN+rVV10 single point, 4 runs (6 atoms): from 5 s (100 k-points, light settings) to 8 s (100 k-points, spin-polarised, light settings) on 4 vCPUs (AMD EPYC), summing to 28 s.", "r²SCAN+rVV10 relaxation (6 atoms, 180 k-points, 6 steps): 13 s on 4 vCPUs (AMD EPYC).", "r²SCAN+rVV10 single point with band energies, 4 runs (6 atoms, 180 k-points): from 8 s (bands at 12 k-points) to 10 s (bands at 33 k-points) on 4 vCPUs (AMD EPYC), summing to 36 s.", "Together these used 6.1 vCPU-minutes."]}}